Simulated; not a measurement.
{"formula": "Sr2CaNpO6", "space_group": "P2_1/c", "property": "Bader charges", "method": {"name": "r²SCAN+U (U = 1 eV on Np), with Bader's analysis of the density", "program": "our DFT code", "known_error": "In our tests on over 100 crystals, our DFT code's and VASP's mean charges of an element differed by 0.01 e in the median, and by about 0.3 e at most, in perchlorates, where our DFT code's match a calculation with all the electrons."}, "notes": ["A Bader charge is not an oxidation state: in a salt it's usually smaller, and in an alloy it also counts how the atoms share the space.", "Our own script averages the atoms' charges, and gives any maximum of the density on a bond between two like atoms of a non-metal or metalloid to those atoms.", "The values leave out spin–orbit coupling.", "The remaining notes are on the crystal's structure and ground state.", "The ground state's moments on neptunium are the spins alone, without the orbital moments that spin–orbit coupling brings. The real moments on neptunium, and their order, may be quite different, or they may vanish.", "With spin–orbit coupling a gap in r²SCAN+U is usually too narrow, so it needn't be nearer the real one than the gap without.", "r²SCAN+U can choose the wrong magnetic order, or give one to a crystal that really has none."], "caution": "The crystal's structure or ground state is in some doubt; see the notes after the results.", "structure": {"cell": {"a": 5.909, "b": 6.062, "c": 10.27, "beta": 124.99}, "sites": [["Sr", "4e", 0.2355, 0.0477, 0.7479], ["Ca", "2a", 0, 0, 0], ["Np", "2d", 0.5, 0, 0.5], ["O", "4e", 0.1706, 0.1889, 0.4523], ["O", "4e", 0.2546, 0.7207, 0.4412], ["O", "4e", 0.3663, 0.04, 0.266]], "relaxed_in": "r²SCAN+U (U = 1 eV on Np)", "starting_structure": "a calculated one from the Alexandria database"}, "values": {"mean_charges_e": {"Sr": 1.62, "Ca": 1.58, "Np": 2.77, "O": -1.27}, "mean_basin_volumes_Å3": {"Sr": 17.0, "Ca": 11.5, "Np": 13.7, "O": 15.2}}, "ground_state": {"method": "r²SCAN+U", "program": "our DFT code", "energy_above_hull_meV_per_atom": 0, "magnetic_order": "ferromagnetic", "kind_of_order_is_decided_in_this_method": false}, "notes_on_the_results": {"notes": ["The remaining notes are on the crystal's structure and ground state.", "The magnetic order is undecided, since the lowest states are too close to rank with confidence."]}, "run_times": {"this_property": ["Our DFT code, r²SCAN+U single point with Bader charges (20 atoms, 144 k-points, spin-polarised): 25 s on 16 vCPUs (AMD EPYC)."]}}